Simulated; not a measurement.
{"formula": "Co2S3", "space_group": "P-31c", "property": "Bader charges", "method": {"name": "r²SCAN, with Bader's analysis of the density", "program": "our DFT code", "known_error": "In our tests on over 100 crystals, our DFT code's and VASP's mean charges of an element differed by 0.01 e in the median, and by about 0.3 e at most, in perchlorates, where our DFT code's match a calculation with all the electrons."}, "notes": ["Sites are numbered by element in the order of the structure's list, and are given only where an element's atoms differ by 0.05 e or more.", "A Bader charge is not an oxidation state: in a salt it's usually smaller, and in an alloy it also counts how the atoms share the space.", "Our own script averages the atoms' charges, and gives any maximum of the density on a bond between two like atoms of a non-metal or metalloid to those atoms.", "Electrons between the atoms, as in an electride, count as an atom's unless the density has a maximum there.", "The remaining notes are on the crystal's structure and ground state.", "Without a U, r²SCAN can turn an insulating sulfide or selenide with moments into a metal, as r²SCAN did GaV₄S₈ in our tests, though most such metals had no gap in HSE06 either.", "r²SCAN can give a metal moments that are too large, or that the real one lacks, and can choose the wrong order."], "caution": "The crystal's structure or ground state is in some doubt; see the notes after the results.", "structure": {"cell": {"a": 5.816, "c": 10.138}, "sites": [["Co", "2b", 0, 0, 0], ["Co", "2c", "1/3", "2/3", 0.25], ["Co", "4f", "1/3", "2/3", 0.5093], ["S", "12i", 0.0078, 0.3374, 0.1131]], "relaxed_in": "r²SCAN", "starting_structure": "a guess, made by putting other elements into a known structure and scaling its cell"}, "values": {"mean_charges_e": {"Co": 0.8, "S": -0.53}, "charges_of_unlike_sites_e": {"Co1": 0.8, "Co2": 0.9, "Co3": 0.76}, "mean_basin_volumes_Å3": {"Co": 9.2, "S": 18.6}}, "ground_state": {"method": "r²SCAN", "program": "our DFT code", "energy_above_hull_meV_per_atom": 56, "magnetic_order": "antiferromagnetic", "kind_of_order_is_decided_in_this_method": false}, "notes_on_the_results": {"notes": ["The remaining notes are on the crystal's structure and ground state.", "Another structure of this formula, one from the Materials Project in space group R-3c, lies 32 meV per atom below the crystal.", "The magnetic order is undecided, since the lowest states are too close to rank with confidence."]}, "run_times": {"this_property": ["Our DFT code, r²SCAN single point with Bader charges (20 atoms, 405 k-points, spin-polarised): 1.9 min on 16 vCPUs (Intel Xeon)."]}}